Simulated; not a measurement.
{"formula": "CsK2O", "space_group": "P-1", "property": "one free layer's structure and bands, and the energy to peel it off the crystal", "method": {"name": "r²SCAN+rVV10", "program": "dft", "known_error": "In our tests its exfoliation energies lay within the wide scatter of measurements for three crystals and 35% under the one measurement for a fourth, and of gapless layers only graphene has been compared, whose work function it put 0.3 eV too low."}, "notes": ["The layer's values leave out spin–orbit coupling.", "The layer was relaxed with about 14 Å of vacuum between its images, keeping its symmetry, and wasn't tested for distortions or unstable vibrations. Its cell is converged to about 0.3% by its stress, with any steps made between relaxations in fixed cells.", "The space group and the ground state are the bulk crystal's, as are the sizes of the errors in the later notes, though their warnings about the method hold for the layer too."], "caution": "Some of these results are doubtful; see the notes after them.", "values": {"exfoliation_energy_meV_per_Å2": 15.8, "exfoliation_energy_meV_per_atom": 90, "layer_band_gap_eV": 0.0, "layer_states_at_fermi_level_per_eV_per_atom": 0.6, "layer_work_function_eV": 2.25, "layer_magnetic_order": "none", "layer_thickness_between_outermost_nuclei_Å": 3.42, "layer_strain_when_freed_percent": {"least": 0.9, "greatest": 1.1}, "layer_spacing_in_the_crystal_Å": 7.63, "shortest_contact_between_layers_Å": 4.57}, "structure": {"free_layer": {"layer_group_in_its_standard_setting": "c2/m11", "cell": {"a": 7.286, "b": 7.311, "gamma": 119.89}, "columns": ["element", "x", "y", "height_Å"], "atoms": [["Cs", 0.3971, 0.0, -1.711], ["Cs", 0.6029, 0.0, 1.711], ["K", 0.6206, 0.621, -1.328], ["K", 0.9996, 0.379, -1.328], ["K", 0.0004, 0.621, 1.328], ["K", 0.3794, 0.379, 1.328], ["O", 0.3286, 0.6573, 0.0], ["O", 0.6714, 0.3427, 0.0]], "relaxed_in": "r²SCAN+rVV10"}, "bulk_crystal": {"cell": {"a": 7.216, "b": 7.232, "c": 9.351, "alpha": 65.59, "beta": 56.15, "gamma": 60.18}, "sites": [["Cs", "2i", 0.245, 0.0525, 0.2822], ["K", "2i", -0.0085, 0.3473, 0.6895], ["K", "2i", 0.3856, 0.5695, 0.6846], ["O", "2i", 0.1725, 0.657, 0.4993]], "relaxed_in": "r²SCAN+rVV10", "starting_structure": "a calculated one from the Open Quantum Materials Database"}}, "ground_state": {"method": "r²SCAN+rVV10", "program": "dft", "energy_above_hull_meV_per_atom": 25, "magnetic_order": "none"}, "notes_on_the_results": {"notes": ["Those differ slightly, which adds to the error of any difference between the runs, and can by itself fail a check.", "The shortest contact between the crystal's layers is Cs–Cs, which may be partly a chemical bond, unlike those in the van der Waals crystals of our tests.", "The remaining notes are on the crystal's structure and ground state.", "The crystal's relaxation moved far from the starting structure."]}, "run_times": {"this_property": ["r²SCAN+rVV10 single point, 8 runs (8 atoms, 576 k-points): 18 to 76 s each on 16 vCPUs, summing to 5.6 min.", "r²SCAN+rVV10 single point, 2 runs (8 atoms, 64 k-points, cell with vacuum): 28 to 44 s each on 16 vCPUs (Intel Xeon).", "r²SCAN+rVV10 relaxation in a fixed cell, 5 runs (8 atoms, 64 k-points, cell with vacuum): from 75 s to 1.9 min (both of those: 3 steps) on 16 vCPUs, summing to 8.2 min.", "r²SCAN+rVV10 single point with band energies (8 atoms, 64 k-points, bands at 104 k-points, cell with vacuum): 67 s on 16 vCPUs (Intel Xeon).", "Together these used 4.3 vCPU-hours."]}}